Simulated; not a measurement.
{"material": "amorphous SiO₂/largely crystalline HfO₂ with an oxide layer of 50% Pb and 50% Sr", "family": "dipole layers between amorphous silica and largely crystalline hafnia", "design": {"dopant": "Sr", "codopant": "Pb", "share": 50}, "added_cations_1e14_per_cm2": {"Pb": 3.63, "Sr": 3.63}, "method": "Learned potentials made this structure. NEP89 quenched the two films, and PET-MAD relaxed them, and then, with every mass set to 25 u, melted the middle of the stack at 5000 K, held it at 3200 K for 4.5 ps, cooled it to 1400 K in 9 ps and then to 100 K, and relaxed it. r²SCAN at 500 eV (PAW, Γ point, dipole correction) then relaxed it for up to 12 steps, towards 0.12 eV/Å. Atoms tagged 0 stayed where the potentials put them, and those tagged 2 moved as one body. The undoped stacks' and crystalline oxides' values were calculated beforehand in the DFT code, with the same PAW files. A threshold shift is the vacuum step of a blank, which is the same stack with a layer of HfO₂, less this stack's.", "check_against_measurements": "This method missed its check: for six elements, differences between mean shifts were 0.32 V off, where 0.25 was allowed and predicting no change gives 0.44. That supports a large change's direction, and not its size. The other quantities are unchecked. No measured shift was compared for Pb. Measured with Sr alone, in other stacks: the most negative of five caps of unknown dose (Kirsch et al., Applied Physics Letters, 2008), whose shifts were 0.25 to 0.6 V in size (Sivasubramani et al., VLSI Symposium 2007).", "limits": "There is no silicon channel, gate metal or fixed charge, and the layer was put at the interface by hand. The potentials have no explicit long-range electrostatics. PET-MAD's energies favour large dipoles more than r²SCAN's do, so it probably exaggerates differences between layers. The slab's free faces can set its gap. The melt's height is fixed by an assumed volume for each oxide, which the added thickness mostly repeats.", "note": "This is one small glass. Its step scatters from glass to glass by 0.6 to 1.2 V, depending on the layer, so only the mean of many is a prediction. A state's shares are as the DFT code divides it among the atoms, and another division would give other shares.", "zero_of_the_shifts": "The blank only adds HfO₂ to HfO₂, which should shift nothing, yet its vacuum step lies 0.26 ± 0.05 V from that of the stack with no layer, for an unknown cause. So the zero of these shifts is unsure by about that much, and those from the blank were mostly more negative than the measured ones.", "threshold_shift_of_all_cells_V": {"mean": -1.064, "standard_error": 0.081, "cells": 126, "mean_from_the_stack_with_no_layer": -0.791}, "r2SCAN": {"vacuum_step_hafnia_less_silica_eV": -0.92, "slab_gap_eV": 3.676, "highest_filled_state_shares": {"O": 0.76, "Si": 0.01, "Hf": 0.03, "Sr": 0.01, "Pb": 0.2}, "lowest_empty_state_shares": {"O": 0.44, "Si": 0.01, "Hf": 0.1, "Sr": 0.06, "Pb": 0.38}, "threshold_shift_V": -0.755, "largest_force_left_eV_per_angstrom": 0.105, "dopants": {"Pb": {"effective_coordination_number": 3.67, "oxygen_bond_angstrom": 2.382, "share_of_its_oxygens_on_Si": 0.43, "share_of_its_oxygens_on_Hf": 0.57}, "Sr": {"effective_coordination_number": 5.37, "oxygen_bond_angstrom": 2.514, "share_of_its_oxygens_on_Si": 0.48, "share_of_its_oxygens_on_Hf": 0.57}}, "Si_O_Si_bridges": 43, "oxygens_on_one_Si": 10, "O_O_bonds": 0}, "structure_from_the_learned_potentials": {"cell_angstrom": [10.5, 10.5, 30.0], "elements": "O O O Si O O O Si Si Si O O O O Si O O O O O O O O O O Si Si O O O Si Si O Si O O Si O O O Si Si Si O Si O O Si O O O O O O O O Si O Si O O Si Si O Si O Si Si O Si O O O Hf O O Hf O O Hf O O O Hf O O Hf Hf Hf O O Hf Hf O O O Hf Hf O O O O O O O Hf O Hf Hf Hf O O O O O O O Hf O O Hf O O Hf O Hf O O O Hf Hf O Hf O O O O O O O O Hf Hf O O Sr O Pb O O O Pb Pb Sr O Sr Sr O O Pb", "tags": "1001110110101101100000101001101011100010000010100111001000101100001101112212211111121222211122112122221221111212122211112211211111112121122221211111111111111111", "positions_angstrom": [[6.498, 1.212, 11.942], [8.244, 7.063, 5.495], [1.873, 1.411, 7.314], [4.261, 4.793, 12.293], [0.668, 7.049, 12.701], [2.26, 6.362, 10.533], [1.326, 9.439, 7.583], [7.098, 5.412, 11.511], [9.762, 2.595, 9.946], [7.905, 9.722, 8.79], [8.666, 3.186, 14.203], [9.821, 8.393, 6.773], [7.178, 9.692, 16.818], [0.381, 1.619, 13.798], [4.308, 3.884, 6.703], [2.19, 0.522, 12.213], [5.983, 2.877, 9.915], [9.495, 9.501, 9.12], [7.973, 9.884, 5.579], [5.726, 4.216, 5.98], [7.394, 2.097, 5.847], [3.8, 10.243, 7.808], [10.223, 10.131, 12.334], [7.485, 3.846, 7.896], [7.451, 5.714, 9.901], [7.238, 3.66, 6.283], [0.405, 1.994, 7.063], [0.317, 2.096, 11.095], [5.502, 5.78, 11.766], [1.698, 5.361, 8.05], [6.22, 10.151, 11.552], [2.68, 9.256, 8.431], [3.804, 3.946, 10.956], [3.016, 9.84, 11.448], [8.375, 1.892, 10.372], [7.784, 0.582, 7.909], [1.443, 4.853, 6.519], [3.001, 4.612, 6.009], [4.696, 3.985, 13.57], [8.394, 4.509, 5.505], [8.338, 4.94, 8.754], [3.43, 1.327, 7.703], [1.965, 6.646, 8.989], [0.536, 7.417, 9.046], [7.342, 0.612, 15.987], [4.382, 4.26, 8.307], [9.457, 4.186, 9.731], [0.031, 8.687, 8.176], [7.431, 8.528, 7.751], [2.381, 9.685, 9.963], [4.604, 10.082, 11.355], [7.894, 6.292, 12.578], [0.649, 3.451, 6.426], [0.347, 5.81, 5.716], [7.003, 9.778, 10.117], [4.195, 2.248, 6.616], [9.213, 5.822, 6.031], [9.158, 5.789, 7.658], [7.029, 2.446, 11.056], [9.852, 1.128, 6.183], [3.124, 5.874, 12.827], [0.586, 0.975, 12.277], [8.248, 0.815, 6.355], [3.086, 7.684, 8.37], [8.273, 8.459, 6.336], [10.147, 2.132, 8.458], [2.144, 6.933, 12.063], [4.463, 3.297, 9.626], [3.798, 1.894, 9.176], [9.637, 2.11, 14.793], [2.84, 8.41, 12.213], [6.792, 9.094, 12.598], [9.273, 0.998, 22.23], [5.35, 9.834, 22.93], [4.033, 6.073, 16.721], [4.076, 2.692, 24.128], [5.549, 6.155, 22.618], [9.488, 7.734, 18.074], [9.589, 7.877, 21.931], [2.828, 4.5, 20.396], [10.259, 2.593, 16.213], [9.094, 3.766, 21.952], [7.933, 2.399, 19.532], [2.969, 7.718, 23.874], [1.999, 7.852, 18.598], [1.181, 4.368, 22.435], [5.443, 2.622, 22.588], [7.903, 0.955, 23.766], [0.511, 6.364, 22.418], [9.068, 7.748, 15.061], [5.181, 0.775, 18.517], [6.059, 9.473, 19.024], [2.729, 4.371, 23.737], [3.53, 9.672, 24.323], [9.946, 3.81, 18.845], [7.286, 6.915, 21.527], [0.111, 2.566, 22.695], [3.369, 1.129, 20.089], [6.148, 8.103, 23.419], [6.998, 5.942, 24.115], [3.935, 4.275, 22.092], [6.463, 4.34, 22.211], [2.472, 4.414, 18.5], [8.863, 9.476, 23.728], [1.275, 8.313, 22.965], [8.03, 7.829, 16.748], [7.685, 9.61, 20.063], [2.888, 7.771, 16.68], [8.52, 4.366, 20.111], [8.124, 7.577, 23.289], [7.502, 1.884, 17.057], [9.272, 2.625, 24.247], [5.02, 9.365, 20.685], [1.598, 2.701, 24.3], [1.699, 6.126, 24.179], [1.253, 0.709, 22.759], [2.479, 9.772, 20.314], [8.725, 7.924, 19.998], [6.029, 0.971, 15.162], [6.732, 6.392, 16.306], [10.36, 9.805, 22.166], [4.003, 7.745, 22.216], [10.369, 9.356, 20.222], [6.1, 2.648, 18.724], [6.287, 0.012, 24.505], [5.554, 6.043, 18.1], [4.119, 8.768, 15.397], [2.329, 0.999, 18.424], [4.524, 8.138, 18.338], [3.418, 7.906, 20.142], [9.372, 2.102, 17.965], [9.665, 6.004, 20.321], [8.035, 4.268, 23.613], [4.423, 5.986, 19.93], [6.566, 0.894, 22.201], [1.969, 6.321, 20.87], [2.145, 2.561, 20.765], [6.797, 2.707, 24.096], [9.428, 6.001, 23.625], [3.953, 0.896, 22.252], [4.154, 5.983, 24.137], [1.177, 9.856, 18.589], [2.828, 1.091, 23.898], [4.897, 2.644, 20.344], [1.394, 6.71, 15.896], [6.48, 3.532, 14.98], [7.281, 3.823, 11.868], [8.953, 8.244, 11.702], [10.022, 0.328, 18.061], [6.985, 7.53, 18.676], [1.755, 9.532, 16.612], [3.115, 4.062, 16.444], [3.844, 0.399, 15.88], [0.254, 9.418, 14.726], [8.794, 0.647, 15.17], [5.662, 7.433, 13.964], [0.555, 5.896, 18.253], [6.842, 4.722, 19.076], [5.238, 3.813, 17.319], [10.258, 5.847, 14.431]]}, "structure_after_r2SCAN": {"cell_angstrom": [10.5, 10.5, 30.0], "elements": "O O O Si O O O Si Si Si O O O O Si O O O O O O O O O O Si Si O O O Si Si O Si O O Si O O O Si Si Si O Si O O Si O O O O O O O O Si O Si O O Si Si O Si O Si Si O Si O O O Hf O O Hf O O Hf O O O Hf O O Hf Hf Hf O O Hf Hf O O O Hf Hf O O O O O O O Hf O Hf Hf Hf O O O O O O O Hf O O Hf O O Hf O Hf O O O Hf Hf O Hf O O O O O O O O Hf Hf O O Sr O Pb O O O Pb Pb Sr O Sr Sr O O Pb", "tags": "1001110110101101100000101001101011100010000010100111001000101100001101112212211111121222211122112122221221111212122211112211211111112121122221211111111111111111", "positions_angstrom": [[6.487, 1.212, 11.88], [8.244, 7.063, 5.495], [1.873, 1.411, 7.314], [4.357, 4.813, 12.241], [0.748, 6.941, 12.599], [2.352, 6.338, 10.5], [1.326, 9.439, 7.583], [7.103, 5.429, 11.446], [9.83, 2.642, 9.942], [7.905, 9.722, 8.79], [9.112, 3.276, 13.762], [9.821, 8.393, 6.773], [7.611, 9.793, 16.45], [0.81, 1.717, 13.623], [4.308, 3.884, 6.703], [2.463, 0.611, 12.089], [6.046, 2.825, 9.826], [9.495, 9.501, 9.12], [7.973, 9.884, 5.579], [5.726, 4.216, 5.98], [7.394, 2.097, 5.847], [3.8, 10.243, 7.808], [10.496, 10.263, 12.111], [7.485, 3.846, 7.896], [7.455, 5.741, 9.86], [7.238, 3.66, 6.283], [0.405, 1.994, 7.063], [0.527, 2.237, 10.973], [5.512, 5.835, 11.63], [1.698, 5.361, 8.05], [6.293, 10.126, 11.555], [2.68, 9.256, 8.431], [3.896, 3.892, 10.964], [3.122, 9.806, 11.398], [8.481, 1.915, 10.45], [7.784, 0.582, 7.909], [1.443, 4.853, 6.519], [3.001, 4.612, 6.009], [4.894, 4.084, 13.533], [8.394, 4.509, 5.505], [8.338, 4.94, 8.754], [3.43, 1.327, 7.703], [1.965, 6.646, 8.989], [0.536, 7.417, 9.046], [7.742, 0.73, 15.644], [4.382, 4.26, 8.307], [9.466, 4.216, 9.727], [0.031, 8.687, 8.176], [7.431, 8.528, 7.751], [2.404, 9.659, 9.961], [4.708, 9.922, 11.288], [7.882, 6.242, 12.566], [0.649, 3.451, 6.426], [0.347, 5.81, 5.716], [7.045, 9.764, 10.127], [4.195, 2.248, 6.616], [9.213, 5.822, 6.031], [9.158, 5.789, 7.658], [7.065, 2.432, 11.01], [9.852, 1.128, 6.183], [3.203, 5.853, 12.794], [0.866, 1.09, 12.098], [8.248, 0.815, 6.355], [3.086, 7.684, 8.37], [8.273, 8.459, 6.336], [10.147, 2.132, 8.458], [2.235, 6.902, 12.018], [4.518, 3.271, 9.605], [3.798, 1.894, 9.176], [10.019, 2.235, 14.502], [2.818, 8.425, 12.226], [6.883, 9.138, 12.651], [9.873, 1.037, 21.797], [5.95, 9.874, 22.498], [4.648, 6.238, 16.108], [4.676, 2.731, 23.696], [6.149, 6.194, 22.185], [10.01, 7.825, 17.596], [10.175, 7.916, 21.492], [3.444, 4.483, 19.943], [10.568, 2.82, 15.91], [9.7, 3.821, 21.536], [8.379, 2.5, 19.202], [3.569, 7.757, 23.442], [2.491, 7.884, 18.236], [1.781, 4.407, 22.003], [6.043, 2.661, 22.155], [8.503, 0.994, 23.334], [1.112, 6.403, 21.985], [9.428, 7.987, 14.556], [5.702, 0.858, 18.112], [6.567, 9.532, 18.588], [3.329, 4.41, 23.305], [4.13, 9.712, 23.891], [10.483, 3.828, 18.581], [7.864, 6.94, 21.085], [0.711, 2.605, 22.262], [3.982, 1.085, 19.664], [6.748, 8.142, 22.987], [7.598, 5.982, 23.683], [4.535, 4.314, 21.66], [7.064, 4.38, 21.778], [3.062, 4.576, 18.054], [9.463, 9.515, 23.296], [1.875, 8.352, 22.533], [8.512, 7.947, 16.334], [8.172, 9.652, 19.653], [3.363, 7.849, 16.344], [9.004, 4.455, 19.753], [8.724, 7.616, 22.857], [7.953, 1.972, 16.734], [9.872, 2.664, 23.815], [5.481, 9.498, 20.228], [2.198, 2.74, 23.868], [2.3, 6.165, 23.746], [1.853, 0.748, 22.327], [2.943, 9.796, 19.96], [9.25, 7.987, 19.563], [6.438, 1.15, 14.851], [7.334, 6.417, 15.903], [10.96, 9.844, 21.734], [4.603, 7.784, 21.784], [10.849, 9.413, 19.787], [6.594, 2.771, 18.287], [6.887, 0.051, 24.073], [6.064, 6.092, 17.653], [4.51, 8.953, 15.096], [2.966, 0.934, 17.977], [5.012, 8.183, 17.92], [3.938, 7.937, 19.741], [9.822, 2.193, 17.669], [10.168, 6.08, 19.853], [8.635, 4.308, 23.181], [5.018, 6.048, 19.505], [7.166, 0.933, 21.769], [2.561, 6.333, 20.454], [2.735, 2.561, 20.286], [7.397, 2.746, 23.664], [10.028, 6.04, 23.193], [4.553, 0.935, 21.82], [4.754, 6.022, 23.704], [1.674, 9.899, 18.211], [3.428, 1.13, 23.466], [5.403, 2.745, 19.9], [1.906, 6.676, 15.575], [6.963, 3.706, 14.614], [7.218, 3.831, 11.818], [9.024, 8.281, 11.988], [10.579, 0.468, 17.69], [7.494, 7.603, 18.23], [2.158, 9.534, 16.249], [3.56, 4.26, 15.886], [4.242, 0.58, 15.613], [0.76, 9.531, 14.38], [9.198, 0.772, 14.847], [5.844, 7.307, 13.926], [1.061, 5.899, 17.883], [7.396, 4.806, 18.595], [5.718, 3.964, 16.896], [10.541, 5.855, 14.381]]}, "run_times": ["melt and quench of 2 cells with the learned potential PET-MAD, 64 runs (160 atoms): 3,573 to 6,079 s each on 4 vCPUs (AMD EPYC, Intel Xeon).", "r²SCAN relaxation, 128 runs (160 atoms): 104 to 586 s each on 16 vCPUs (AMD EPYC, Intel Xeon).", "HSE06 single point, 4 runs (160 atoms): 405 to 635 s each on 16 vCPUs (AMD EPYC)."]}